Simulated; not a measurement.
{"formula": "SrAu2", "space_group": "I4_1/amd", "property": "plasma frequency and Fermi velocity", "method": {"name": "r²SCAN", "program": "The DFT code and BoltzTraP2 26.3.1", "known_error": "In our tests on 28 metals, its plasma frequencies missed the measured ones by 13% in the median and were mostly too high, most of all in the magnets Fe and FeSn, at 1.7 and 2.6 times the measured."}, "notes": ["BoltzTraP2 interpolated the bands from 918 irreducible k-points. The sums over the Fermi surface are at 300 K, without spin–orbit coupling. The plasma frequency is Drude's, unscreened. All electrons are taken to have one mean free path λ, which isn't calculated. Correlations that make electrons heavier are left out."], "values": {"plasma_frequency_eV": 4.2, "rms_fermi_velocity_1e5_m_per_s": 7.25, "resistivity_times_mean_free_path_1e-16_ohm_m2": 21.3, "lowest_plasma_frequency_eV": 3.54, "highest_plasma_frequency_eV": 5.29, "resistivity_times_mean_free_path_along_best_axis_1e-16_ohm_m2": 12.9, "resistivity_times_mean_free_path_along_worst_axis_1e-16_ohm_m2": 31.7}, "structure": {"origin_choice": 2, "cell": {"a": 4.257, "c": 17.49}, "sites": [["Sr", "4a", 0, 0.75, 0.125], ["Au", "8e", 0, 0.25, 0.2977]], "relaxed_in": "r²SCAN", "starting_structure": "a calculated one from the Alexandria database"}, "ground_state": {"method": "r²SCAN", "program": "dft", "energy_above_hull_meV_per_atom": 32, "magnetic_order": "none"}, "notes_on_the_results": {"notes": ["The plasma frequency is 3.54 eV in the ab plane and 5.29 along c, with a root mean square of 4.20. On their own k-mesh, these sums have 0.34 states per eV and atom at the Fermi level.", "The resistivity times λ is 31.7 × 10⁻¹⁶ Ω m² in the ab plane and 12.9 along c, with a harmonic mean of 21.3.", "The remaining notes are on the crystal's structure and ground state.", "The crystal lies 32 meV per atom above another structure of this formula, a measured one (COD 1510467) in space group Imma."]}, "run_times": {"this_property": ["r²SCAN single point with band energies, 2 runs (6 atoms, 400 k-points): 21 s (bands at 60 k-points) and 32 s (bands at 157 k-points) on 4 vCPUs (Intel Xeon).", "r²SCAN single point with band energies, 5 runs (6 atoms, 400 k-points): from 6 s (bands at 335 k-points) to 29 s (bands at 320 k-points) on 16 vCPUs, summing to 64 s.", "BoltzTraP2, band interpolation and Boltzmann transport, 4 runs (6 atoms, 3 bands): from 19 s (335 irreducible k-points) to 27 s (918 irreducible k-points) on 4 vCPUs (AMD EPYC), summing to 90 s.", "Together these used 27 vCPU-minutes."]}}